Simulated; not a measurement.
{"formula": "LaMg2ZnP3", "space_group": "P6_3/mmc", "property": "elastic stiffness", "method": {"name": "r²SCAN, from the stresses under strains of about 1% with the atoms relaxed, at 0 K", "program": "dft", "known_error": "In our tests of r²SCAN on semiconductors and insulators without moments, the bulk modulus was typically 6% from the measured one (167 crystals), and the shear modulus 4%, mostly too high (57)."}, "notes": ["The constants are the independent ones, in Voigt's notation, with x along a and y in the plane of a and b.", "The first three moduli are a polycrystal's, as Hill's means of Reuss's and Voigt's bounds, and they give the sound speeds and the Debye temperature. The hydrostatic bulk modulus is a single crystal's, in the limit of zero pressure. The minimum conductivity is Cahill's estimate of what vibrations alone would carry in the same solid fully disordered, at high temperature, and isn't the crystal's.", "An elastically stable crystal can still have unstable vibrations."], "structure": {"cell": {"a": 4.13, "c": 21.55}, "sites": [["La", "2a", 0, 0, 0], ["Mg", "4f", "1/3", "2/3", 0.6328], ["Zn", "2c", "1/3", "2/3", 0.25], ["P", "2d", "1/3", "2/3", 0.75], ["P", "4f", "1/3", "2/3", 0.0834]], "relaxed_in": "r²SCAN", "starting_structure": "a calculated one, made by putting other elements into a structure from the Materials Project or the Crystallography Open Database and relaxing it with the learned potential PET-OMat"}, "values": {"bulk_modulus_GPa": 68.0, "shear_modulus_GPa": 39.3, "young_modulus_GPa": 98.8, "poisson_ratio": 0.26, "elastically_stable": true, "elastic_constants_GPa": {"C11": 138, "C12": 40.3, "C13": 33.2, "C33": 124, "C44": 28.3}, "density_g_per_cm3": 3.61, "hydrostatic_bulk_modulus_GPa": 67.9, "bulk_modulus_bounds_GPa": [67.9, 68.2], "shear_modulus_bounds_GPa": [37.9, 40.7], "universal_anisotropy_index": 0.38, "bulk_over_shear_modulus": 1.73, "young_moduli_along_x_y_z_GPa": [122, 122, 111], "linear_compressibilities_along_x_y_z_per_TPa": [4.55, 4.55, 5.64], "longitudinal_sound_speed_km_per_s": 5.78, "transverse_sound_speed_km_per_s": 3.3, "mean_sound_speed_km_per_s": 3.67, "debye_temperature_K": 385, "minimum_lattice_thermal_conductivity_W_per_m_K": 0.86}, "ground_state": {"method": "r²SCAN", "program": "dft", "energy_above_hull_meV_per_atom": 0, "magnetic_order": "none"}, "notes_on_the_results": {"notes": ["The remaining notes are on the crystal's structure and ground state.", "At its size, the gap in r²SCAN is typically 20 to 40% too narrow, by our tests, and can be under half the real one."]}, "run_times": {"this_property": ["r²SCAN relaxation in a fixed cell for the elastic constants, 5 runs (14 atoms, 200 k-points): from 10 s (1 step) to 24 s (3 steps) on 16 vCPUs (AMD EPYC), summing to 87 s.", "r²SCAN single point for the elastic constants (14 atoms, 200 k-points): 21 s on 4 vCPUs (AMD EPYC).", "Together these used 25 vCPU-minutes."]}}